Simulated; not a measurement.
{"formula": "K3PaU2O9", "space_group": "P-3m1", "property": "magnetic ground state among collinear orders", "method": {"name": "r²SCAN", "program": "dft", "known_error": "On compounds of Ce, Yb and the actinides in our tests, it told rightly whether a magnet has a net moment or is an antiferromagnet in 29 of 41, and gave moments to 30 of 43 that have no magnetic order. Its competing phases and elements may have used any of our builds. Put on one zero, their energies agreed within 0.13 meV per atom in nine of ten, but about one magnetic run in fifty ended in another state."}, "notes": ["The moments are spins alone, and a site's is that within a sphere whose radius is about 0.4 of its atom's shortest bond.", "The values with spin–orbit coupling rest on a further run, with no atom moved and the spins started along c. All the others leave it out. A small change in an actinide's spin doesn't show that the coupling matters little.", "Few compounds of Pa have been made, so a missing competing phase is likelier than usual.", "A partly filled 5f shell has several states in r²SCAN, and a calculation can end in one that is up to 0.1 eV per atom above the lowest, with another gap and another ranking of the magnetic orders.", "The moments on uranium are the spins alone, without the orbital moment, which opposes the spin and is usually as large or larger. The real moments on uranium, and their order, may be quite different, or they may vanish.", "r²SCAN puts the filled 5f levels of uranium too high and the empty ones too low, so the real gap may be much wider than r²SCAN's, as it was by 1.5 to 2 eV in our tests of three dioxides.", "With spin–orbit coupling a gap in r²SCAN is usually too narrow, so it needn't be nearer the real one than the gap without."], "caution": "Some of these results are doubtful; see the notes after them.", "structure": {"cell": {"a": 6.111, "c": 7.485}, "sites": [["K", "1a", 0, 0, 0], ["K", "2d", "1/3", "2/3", 0.3314], ["Pa", "1b", 0, 0, 0.5], ["U", "2d", "1/3", "2/3", 0.8346], ["O", "3e", 0.5, 0, 0], ["O", "6i", 0.1676, 0.8324, 0.6681]], "relaxed_in": "r²SCAN", "starting_structure": "a calculated one from the Alexandria database"}, "values": {"magnetic_order": "antiferromagnetic", "kind_of_order_is_decided_in_this_method": true, "net_moment_μB_per_formula_unit": 0.0, "site_moments_μB": {"U": [0.91, -0.91]}, "with_spin_orbit": {"sizes_of_spin_moments_μB": {"U": 0.85}}, "without_it_on_the_same_k_points": {"sizes_of_spin_moments_μB": {"U": 0.91}}, "list_of_orders": [{"order": "the ground state's order (spins opposed in all of the U–U pairs at 4.31 Å, none at 6.11 Å and all at 6.13 Å)", "energy_meV_per_magnetic_atom": -7.7}, {"order": "spins opposed in all of the U–U pairs at 4.31 Å, none at 6.11 Å and none at 6.13 Å", "energy_meV_per_magnetic_atom": -7.6}, {"order": "spins opposed in 2/3 of the U–U pairs at 4.31 Å, 2/3 at 6.11 Å and 1/3 at 6.13 Å", "energy_meV_per_magnetic_atom": -5.2}, {"order": "spins opposed in 2/3 of the U–U pairs at 4.31 Å, 2/3 at 6.11 Å and 2/3 at 6.13 Å", "energy_meV_per_magnetic_atom": -5.1}, {"order": "parallel spins", "energy_meV_per_magnetic_atom": 0}]}, "ground_state": {"method": "r²SCAN", "program": "dft", "energy_above_hull_meV_per_atom": 0}, "notes_on_the_results": {"notes": ["By their coarse meshes of k-points, the list's energies can be several meV off.", "Spins are opposed in all of the U–U pairs at 4.31 Å and in none at 6.11 Å. The spins form alternating (001) layers, 2.5 to 5.0 Å apart. The pairs that O bridges at over 140° are U–O–U at 4.31 Å (180°), all opposed.", "This is the lowest state found from nine collinear starts. The list's distances and energies, per U, are from rougher runs with fewer k-points, on the structure relaxed from parallel spins. With the full k-points, and relaxed only where that promised a gain, this state lies 7.8 meV per U below parallel spins. Relaxing this order promised next to no gain, so its structure is the one to which the parallel start relaxed. The list leaves out further states, from −2.6 up."]}}